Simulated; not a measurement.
{"series": "Interstitials in the middle of the oxide, in a stack of orthorhombic Hf₀.₅Zr₀.₅O₂ between TiN(111) electrodes with 5.6 more O per nm², by the element", "what_changes": "the element", "about": "These values are gathered from the members' own records, and the series may have further members that aren't given here. A pair of members is compared in the methods that have both. The methods disagree on it if two put it in opposite orders, each by more than any stated margin, and it's otherwise too close to tell if one is within that margin. Signs are counted likewise. A percentage is null where the mean size is within the margin. Agreement between methods doesn't show that they're right.", "quantities": [{"quantity": "the formation energy at the electrode's Fermi level, with atoms from their elements, in eV", "methods_and_checks": ["Plane-wave PAW DFT, with waves that fade out about a cutoff of 510 eV and end at 561, a shifted 2×2×1 k-mesh and 0.2 eV of Gaussian smearing, extrapolated to none. The meta-GGA r²SCAN relaxed all the atoms, and so did the screened hybrid HSE06 for a defect that was put over 3.5 Å into the oxide. The other values, with the meta-GGA LAK's and the GGA PBEsol's, are single points on r²SCAN's structures. Each functional's last run had a search for lower electronic states, and a free spin unless a note says otherwise. A hybrid gives the oxide the widest gap of these, and is the least suited to the metal. Against 10 measured barriers for electrons, in stacks with stoichiometric interfaces, HSE06 was 1.34 eV off on average (42% of their size), mostly too low. That failed our check, as it did no better between like cases than predicting no change. Against 8 measured barriers for electrons, in stacks with oxidised interfaces, HSE06 was 0.80 eV off on average (25% of their size), mostly too low. That failed our check, as it did no better between like cases than predicting no change. A defect's shift of the barrier had the measured sign in 9 of 9 cases in HSE06, as a median over sites, though 7 of those medians were under 0.1 eV. No formation energy or size of a shift was checked. The cell is neutral, so any charge on the defect comes from the electrodes, whose Fermi level sets it. Every value is for this cell's 6.3 × 10¹³ defects per cm², with no correction to a lone defect. Inside the oxide that density favours smaller charges, lowers a positive defect's levels and raises a negative one's. No value has vibrations or temperature. The oxide's first layer at interface 1 is polarised the other way, which makes a head-to-head wall about 5 Å in, with an extra O atom. The Zr atoms at the head-to-head wall can trap electrons, which then count in the charge state of a defect beside them."], "members": [{"member": "F, 7.9 Å from the electrode's outer plane at interface 1, in the orthorhombic Hf₀.₅Zr₀.₅O₂", "note": "Its charge state is −1 in HSE06, LAK and r²SCAN. In LAK and r²SCAN the oxide's inner atoms hold a little charge at the Fermi level, in the tails of the electrode's states or in states of their own. The clean oxide has filled states of its own in its gap, 1.1 eV under the Fermi level in r²SCAN. With a free spin HSE06 makes a false magnet of this electrode (0.19 μB on its average atom), so its values here have no spin.", "HSE06": -4.05, "LAK": -4.34, "r²SCAN": -4.29}, {"member": "H, 8.1 Å from the electrode's outer plane at interface 1, in the orthorhombic Hf₀.₅Zr₀.₅O₂", "note": "Its charge state is −1 in HSE06, LAK and r²SCAN. In LAK and r²SCAN the oxide's inner atoms hold a little charge at the Fermi level, in the tails of the electrode's states or in states of their own. The clean oxide has filled states of its own in its gap, 1.1 eV under the Fermi level in r²SCAN. With a free spin HSE06 makes a false magnet of this electrode (0.19 μB on its average atom), so its values here have no spin.", "HSE06": 0.05, "LAK": 0.14, "r²SCAN": 0.09}, {"member": "O, 7.5 Å from the electrode's outer plane at interface 1, in the orthorhombic Hf₀.₅Zr₀.₅O₂", "note": "Its charge state is −2 in HSE06, LAK and r²SCAN. In LAK and r²SCAN the oxide's inner atoms hold a little charge at the Fermi level, in the tails of the electrode's states or in states of their own. The clean oxide has filled states of its own in its gap, 1.1 eV under the Fermi level in r²SCAN. With a free spin HSE06 makes a false magnet of this electrode (0.19 μB on its average atom), so its values here have no spin.", "HSE06": -4.18, "LAK": -4.38, "r²SCAN": -4.36}], "agreement": {"margin": 0.05, "all methods": {"on_each_member's_sign": {"agree": 2, "disagree": 0, "too_close_to_tell": 1}, "on_each_pair's_order": {"agree": 2, "disagree": 0, "too_close_to_tell": 1}}, "LAK against HSE06": {"on_each_member's_sign": {"agree": 2, "disagree": 0, "too_close_to_tell": 1}, "on_each_pair's_order": {"agree": 2, "disagree": 0, "too_close_to_tell": 1}, "mean_difference": -0.133, "mean_absolute_difference_as_percent_of_the_mean_size": 7.0, "mean_absolute_difference_in_changes_between_members_as_percent_of_their_mean_size": 9.0}, "r²SCAN against HSE06": {"on_each_member's_sign": {"agree": 2, "disagree": 0, "too_close_to_tell": 1}, "on_each_pair's_order": {"agree": 3, "disagree": 0}, "mean_difference": -0.127, "mean_absolute_difference_as_percent_of_the_mean_size": 5.6, "mean_absolute_difference_in_changes_between_members_as_percent_of_their_mean_size": 6.6}}}]}